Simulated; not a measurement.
{"material": "amorphous SiO₂/largely crystalline HfO₂ with an oxide layer of 75% Pr and 25% Sc", "family": "dipole layers between amorphous silica and largely crystalline hafnia", "design": {"dopant": "Pr", "codopant": "Sc", "share": 25}, "added_cations_1e14_per_cm2": {"Pr": 5.44, "Sc": 1.81}, "method": "Learned potentials made this structure. NEP89 quenched the two films, and PET-MAD relaxed them, and then, with every mass set to 25 u, melted the middle of the stack at 5000 K, held it at 3200 K for 4.5 ps, cooled it to 1400 K in 9 ps and then to 100 K, and relaxed it. r²SCAN in our DFT code at 500 eV (PAW, Γ point, dipole correction) then relaxed it for up to 12 steps, towards 0.12 eV/Å. Atoms tagged 0 stayed where the potentials put them, and those tagged 2 moved as one body. The undoped stacks' and crystalline oxides' values were calculated beforehand in our DFT code, with the same PAW files. A threshold shift is the vacuum step of a blank, which is the same stack with a layer of HfO₂, less this stack's. The learned potential is poor for open 4f shells, so it melted La in place of Pr, and only the DFT relaxation tells the two apart. There Pr is trivalent, with its 4f electrons held in the core, so their levels are left out of the gap.", "check_against_measurements": "This method missed its check: for six elements, differences between mean shifts were 0.32 V off, where 0.25 was allowed and predicting no change gives 0.44. That supports a large change's direction, and not its size. The other quantities are unchecked. No measured shift was compared for Pr. Measured with Sc alone, in other stacks: −0.05 V for a whole film of its oxide, with fixed charge taken out (Adachi et al., ECS Transactions 11(4), 157, 2007).", "limits": "There is no silicon channel, gate metal or fixed charge, and the layer was put at the interface by hand. The potentials have no explicit long-range electrostatics. PET-MAD's energies favour large dipoles more than r²SCAN's do, so it probably exaggerates differences between layers. The slab's free faces can set its gap. The melt's height is fixed by an assumed volume for each oxide, which the added thickness mostly repeats.", "note": "This is one small glass. Its step scatters from glass to glass by 0.6 to 1.2 V, depending on the layer, so only the mean of many is a prediction. A state's shares are as our DFT code divides it among the atoms, and another division would give other shares.", "caution": "Some of these results are doubtful; see the notes after them.", "zero_of_the_shifts": "The blank only adds HfO₂ to HfO₂, which should shift nothing, yet its vacuum step lies 0.26 ± 0.05 V from that of the stack with no layer, for an unknown cause. So the zero of these shifts is unsure by about that much, and those from the blank were mostly more negative than the measured ones.", "threshold_shift_of_all_cells_V": {"mean": -0.651, "standard_error": 0.072, "cells": 128, "mean_from_the_stack_with_no_layer": -0.387}, "r2SCAN": {"vacuum_step_hafnia_less_silica_eV": -0.527, "slab_gap_eV": 3.588, "highest_filled_state_shares": {"O": 0.95, "Si": 0.0, "Hf": 0.05, "Pr": 0.0, "Sc": 0.0}, "lowest_empty_state_shares": {"O": 0.41, "Si": 0.02, "Hf": 0.04, "Pr": 0.46, "Sc": 0.07}, "threshold_shift_V": -0.5, "largest_force_left_eV_per_angstrom": 0.098, "dopants": {"Pr": {"effective_coordination_number": 5.28, "oxygen_bond_angstrom": 2.426, "share_of_its_oxygens_on_Si": 0.46, "share_of_its_oxygens_on_Hf": 0.71}, "Sc": {"effective_coordination_number": 4.59, "oxygen_bond_angstrom": 2.065, "share_of_its_oxygens_on_Si": 0.33, "share_of_its_oxygens_on_Hf": 0.78}}, "Si_O_Si_bridges": 40, "oxygens_on_one_Si": 16, "O_O_bonds": 0}, "structure_from_the_learned_potentials": {"cell_angstrom": [10.5, 10.5, 29.0], "elements": "O Si O Si O O O O O O Si O Si O O O O Si O Si O O O Si O O Si O O O O Si Si Si O O Si O Si O O O O O O O Si Si Si O Si O Si Si O Si O O O O Si O Si Si O O O O O O Si O O Hf O O O O O O O Hf O O Hf O O Hf Hf Hf Hf O O O O O Hf O O O O O Hf O Hf Hf Hf O Hf O Hf Hf O O O Hf O Hf Hf O O O O Hf O O O O O O Hf O O Hf O O Hf O O Hf Hf O O O O Pr O O O Sc Sc Pr O O Pr O Pr O O O O Pr O Pr", "tags": "10001100010110110101101110011001111100011100111000100111100001000000010011211212221112221112221121211221212112211211211221221222211222112112221111111111111111111111", "positions_angstrom": [[1.108, 3.062, 10.069], [8.499, 0.38, 6.271], [6.005, 5.307, 7.863], [9.253, 5.872, 6.806], [4.325, 8.489, 13.239], [6.858, 3.713, 9.847], [2.183, 1.842, 8.052], [8.112, 10.235, 7.714], [0.698, 2.908, 6.132], [6.251, 9.158, 9.382], [9.8, 2.844, 6.979], [8.612, 2.432, 11.224], [0.983, 1.72, 9.156], [5.594, 0.103, 7.245], [5.373, 3.586, 13.632], [8.419, 8.546, 16.722], [1.512, 9.627, 7.72], [8.727, 1.854, 15.022], [10.091, 1.973, 8.315], [9.642, 6.993, 9.627], [4.302, 4.302, 9.446], [7.318, 10.379, 5.259], [6.961, 1.17, 9.392], [3.732, 4.677, 10.913], [9.517, 0.428, 15.265], [7.854, 5.862, 5.974], [1.434, 7.113, 5.957], [1.609, 9.162, 12.109], [2.644, 8.591, 9.714], [1.994, 0.681, 5.691], [9.397, 4.352, 7.345], [1.314, 9.264, 10.516], [5.539, 7.811, 14.082], [4.832, 2.536, 12.515], [8.394, 7.025, 10.617], [2.174, 5.216, 11.084], [5.011, 2.874, 6.056], [5.503, 6.865, 5.756], [4.252, 7.87, 5.764], [0.491, 9.125, 16.221], [3.666, 3.236, 11.678], [6.074, 8.649, 15.389], [9.069, 6.907, 8.07], [4.816, 9.271, 5.048], [10.484, 5.585, 9.805], [5.024, 6.309, 14.609], [7.166, 2.254, 10.526], [2.5, 8.381, 8.112], [2.096, 2.129, 6.447], [8.59, 2.023, 6.249], [0.744, 4.494, 10.696], [5.71, 4.23, 5.475], [5.738, 3.947, 8.74], [9.076, 3.419, 12.458], [9.448, 2.422, 13.682], [0.154, 0.18, 16.457], [2.495, 5.834, 15.611], [1.685, 7.072, 7.576], [0.053, 6.23, 5.838], [9.991, 10.393, 5.965], [1.025, 9.971, 6.19], [6.835, 7.472, 13.156], [6.66, 10.376, 8.427], [6.28, 5.552, 6.262], [3.852, 8.416, 7.231], [5.303, 1.534, 5.174], [3.381, 3.003, 6.022], [5.571, 2.79, 7.601], [1.128, 8.597, 5.362], [1.065, 0.362, 10.075], [5.718, 0.02, 5.622], [2.946, 6.941, 5.271], [1.557, 2.518, 18.428], [6.152, 0.949, 19.555], [6.395, 9.206, 22.132], [4.702, 5.11, 20.283], [4.928, 7.238, 17.233], [6.393, 3.96, 22.134], [3.609, 3.173, 16.156], [8.146, 3.634, 23.944], [8.145, 8.885, 23.945], [4.643, 5.074, 22.427], [9.889, 0.35, 17.883], [4.401, 7.656, 19.97], [3.163, 1.704, 17.576], [9.894, 9.208, 22.129], [1.152, 1.191, 23.892], [8.144, 10.323, 22.419], [2.925, 9.311, 19.846], [5.294, 2.283, 15.254], [6.937, 7.18, 16.925], [9.897, 1.233, 21.938], [4.646, 1.191, 23.891], [2.891, 3.961, 22.134], [9.053, 2.935, 16.203], [7.577, 2.357, 18.905], [4.646, 10.322, 22.42], [3.015, 5.086, 18.021], [1.142, 3.632, 23.952], [9.817, 8.018, 19.376], [10.45, 4.211, 12.075], [6.394, 6.484, 21.942], [2.894, 7.738, 23.524], [4.346, 0.612, 15.964], [2.894, 2.485, 23.519], [6.195, 6.44, 19.914], [9.895, 2.487, 23.52], [1.157, 5.366, 20.263], [1.594, 7.465, 16.616], [1.14, 8.885, 23.946], [1.144, 5.072, 22.426], [9.907, 6.074, 19.578], [7.153, 1.556, 14.935], [2.897, 1.238, 21.932], [6.262, 10.138, 18.015], [3.018, 6.112, 19.702], [4.64, 3.632, 23.948], [7.787, 3.779, 17.642], [4.694, 9.311, 16.92], [9.897, 3.957, 22.133], [8.137, 1.195, 23.889], [8.085, 0.028, 20.172], [1.15, 6.444, 23.896], [1.143, 10.324, 22.419], [7.173, 7.842, 18.881], [2.899, 6.488, 21.94], [2.893, 9.212, 22.137], [9.894, 6.483, 21.942], [8.146, 6.443, 23.897], [6.03, 1.952, 11.635], [8.58, 9.293, 18.645], [6.392, 1.234, 21.933], [4.646, 8.881, 23.945], [6.395, 7.735, 23.524], [0.247, 6.246, 17.483], [8.088, 5.517, 20.329], [9.895, 7.74, 23.521], [1.465, 1.064, 16.091], [2.221, 7.759, 18.62], [6.392, 2.486, 23.517], [8.146, 5.073, 22.424], [4.644, 6.441, 23.901], [4.255, 1.399, 13.503], [3.233, 10.196, 18.078], [0.093, 8.295, 9.981], [6.247, 7.432, 10.76], [7.96, 4.47, 12.87], [4.551, 5.849, 11.622], [9.577, 4.202, 18.493], [6.732, 5.129, 14.22], [4.239, 5.24, 16.494], [2.688, 10.268, 14.131], [6.234, 3.96, 16.038], [4.812, 2.067, 18.557], [10.152, 1.862, 19.7], [4.614, 10.366, 20.35], [0.936, 4.137, 16.87], [1.267, 10.314, 20.296], [7.923, 6.198, 15.474], [6.719, 5.452, 18.083], [0.697, 7.267, 14.504], [2.61, 6.73, 13.358], [3.117, 8.643, 15.681], [9.155, 8.134, 14.607]]}, "structure_after_r2SCAN": {"cell_angstrom": [10.5, 10.5, 29.0], "elements": "O Si O Si O O O O O O Si O Si O O O O Si O Si O O O Si O O Si O O O O Si Si Si O O Si O Si O O O O O O O Si Si Si O Si O Si Si O Si O O O O Si O Si Si O O O O O O Si O O Hf O O O O O O O Hf O O Hf O O Hf Hf Hf Hf O O O O O Hf O O O O O Hf O Hf Hf Hf O Hf O Hf Hf O O O Hf O Hf Hf O O O O Hf O O O O O O Hf O O Hf O O Hf O O Hf Hf O O O O Pr O O O Sc Sc Pr O O Pr O Pr O O O O Pr O Pr", "tags": "10001100010110110101101110011001111100011100111000100111100001000000010011211212221112221112221121211221212112211211211221221222211222112112221111111111111111111111", "positions_angstrom": [[1.126, 3.074, 10.049], [8.499, 0.38, 6.271], [6.005, 5.307, 7.863], [9.253, 5.872, 6.806], [4.383, 8.327, 13.181], [6.819, 3.701, 9.877], [2.183, 1.842, 8.052], [8.112, 10.235, 7.714], [0.698, 2.908, 6.132], [6.254, 9.159, 9.378], [9.8, 2.844, 6.979], [8.656, 2.369, 11.117], [0.981, 1.725, 9.154], [5.594, 0.103, 7.245], [5.268, 3.403, 13.649], [8.422, 8.307, 16.645], [1.512, 9.627, 7.72], [8.719, 1.642, 14.91], [10.091, 1.973, 8.315], [9.642, 6.983, 9.632], [4.268, 4.294, 9.382], [7.318, 10.379, 5.259], [6.93, 1.187, 9.351], [3.766, 4.605, 10.883], [9.488, 0.205, 15.144], [7.854, 5.862, 5.974], [1.434, 7.113, 5.957], [1.596, 9.194, 12.097], [2.618, 8.59, 9.712], [1.994, 0.681, 5.691], [9.397, 4.352, 7.345], [1.292, 9.271, 10.513], [5.626, 7.697, 14.029], [4.819, 2.381, 12.474], [8.394, 6.954, 10.614], [2.215, 5.145, 11.164], [5.011, 2.874, 6.056], [5.503, 6.865, 5.756], [4.252, 7.87, 5.764], [0.482, 8.882, 16.051], [3.723, 3.131, 11.583], [6.049, 8.439, 15.415], [9.069, 6.907, 8.07], [4.816, 9.271, 5.048], [10.549, 5.613, 9.828], [5.148, 6.151, 14.468], [7.171, 2.228, 10.508], [2.5, 8.381, 8.112], [2.096, 2.129, 6.447], [8.59, 2.023, 6.249], [0.762, 4.486, 10.717], [5.71, 4.23, 5.475], [5.738, 3.947, 8.74], [9.086, 3.294, 12.405], [9.451, 2.242, 13.585], [0.128, -0.07, 16.324], [2.533, 5.538, 15.561], [1.685, 7.072, 7.576], [0.053, 6.23, 5.838], [9.991, 10.393, 5.965], [1.025, 9.971, 6.19], [6.964, 7.628, 13.106], [6.66, 10.376, 8.427], [6.28, 5.552, 6.262], [3.852, 8.416, 7.231], [5.303, 1.534, 5.174], [3.381, 3.003, 6.022], [5.571, 2.79, 7.601], [1.128, 8.597, 5.362], [1.048, 0.366, 10.059], [5.718, 0.02, 5.622], [2.946, 6.941, 5.271], [1.527, 2.232, 18.35], [6.117, 0.665, 19.474], [6.333, 8.954, 22.028], [4.652, 4.867, 20.173], [4.921, 6.916, 17.186], [6.331, 3.707, 22.029], [3.582, 2.887, 16.092], [8.084, 3.381, 23.84], [8.083, 8.633, 23.841], [4.581, 4.822, 22.323], [9.88, 0.078, 17.76], [4.346, 7.421, 19.873], [3.135, 1.437, 17.517], [9.832, 8.956, 22.024], [1.09, 0.939, 23.788], [8.082, 10.07, 22.314], [2.852, 9.061, 19.757], [5.254, 1.988, 15.201], [6.944, 6.946, 16.846], [9.835, 0.981, 21.833], [4.584, 0.939, 23.787], [2.829, 3.708, 22.03], [9.047, 2.705, 16.111], [7.577, 2.064, 18.826], [4.584, 10.069, 22.315], [2.963, 4.777, 17.969], [1.08, 3.379, 23.848], [9.813, 7.757, 19.28], [10.434, 4.148, 12.066], [6.332, 6.232, 21.838], [2.832, 7.485, 23.419], [4.342, 0.304, 15.879], [2.832, 2.232, 23.415], [6.146, 6.191, 19.812], [9.833, 2.235, 23.416], [1.104, 5.128, 20.17], [1.537, 7.188, 16.49], [1.078, 8.632, 23.842], [1.082, 4.82, 22.322], [9.856, 5.814, 19.495], [7.141, 1.37, 14.795], [2.835, 0.985, 21.827], [6.21, 9.844, 17.952], [2.963, 5.866, 19.619], [4.578, 3.379, 23.843], [7.784, 3.507, 17.597], [4.628, 9.01, 16.895], [9.835, 3.704, 22.028], [8.075, 0.942, 23.785], [8.056, -0.231, 20.074], [1.088, 6.192, 23.791], [1.081, 10.072, 22.314], [7.173, 7.579, 18.803], [2.837, 6.235, 21.835], [2.831, 8.96, 22.033], [9.832, 6.231, 21.838], [8.084, 6.191, 23.793], [6.097, 1.869, 11.66], [8.577, 9.027, 18.558], [6.33, 0.982, 21.829], [4.584, 8.629, 23.841], [6.333, 7.483, 23.42], [0.198, 5.976, 17.377], [8.035, 5.251, 20.229], [9.833, 7.487, 23.417], [1.446, 0.815, 15.967], [2.19, 7.498, 18.499], [6.33, 2.234, 23.413], [8.084, 4.821, 22.32], [4.582, 6.189, 23.797], [4.234, 1.198, 13.405], [3.155, 9.939, 17.984], [0.056, 8.312, 9.988], [6.26, 7.456, 10.828], [7.917, 4.281, 12.83], [4.626, 5.757, 11.579], [9.584, 3.903, 18.438], [6.714, 4.774, 14.265], [4.233, 4.944, 16.513], [2.689, 10.042, 14.085], [6.223, 3.662, 16.01], [4.813, 1.805, 18.45], [10.092, 1.576, 19.586], [4.541, 10.124, 20.242], [0.93, 3.856, 16.81], [1.197, 10.073, 20.191], [7.91, 5.971, 15.379], [6.739, 5.194, 17.985], [0.739, 6.977, 14.403], [2.792, 6.5, 13.418], [3.115, 8.31, 15.584], [9.156, 7.859, 14.516]]}, "notes_on_the_results": {"known_limit": "Where our DFT code holds a lanthanide's 4f shell in the core, it uses pslibrary's PAW files with an added f projector. That projector was set by agreement with VASP, so a repeat in VASP isn't wholly independent. "}, "run_times": ["melt and quench of 2 cells with the learned potential PET-MAD, 64 runs (164 atoms): 2,229 to 6,141 s each on 4 vCPUs (AMD EPYC, Intel Xeon).", "r²SCAN relaxation in our DFT code, 128 runs (164 atoms): 141 to 1,591 s each on 16 vCPUs (AMD EPYC, Intel Xeon).", "HSE06 single point in our DFT code, 4 runs (164 atoms): 401 to 1,098 s each on 16 vCPUs (AMD EPYC, Intel Xeon)."]}